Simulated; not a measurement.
{"material": "amorphous Mg₀.₆Ga₀.₄O₁.₂ on monolayer WSe₂", "family": "amorphous insulators on monolayer channels", "design": {"channel": "WSe2", "host": "Mg", "guest": "Ga", "share": 0.4, "nitrogen": 0}, "what": "one periodic stack of amorphous Mg₀.₆Ga₀.₄O₁.₂ and monolayer WSe₂, with two interfaces", "formula": "Ga28Mg42W12H8O88Se24", "method": "A stack is periodic, with one perfect trigonal prismatic sheet of 12 formula units between the two faces of a film of the insulator. The film was melted and quenched alone by the learned potential PET-MAD, with every mass set to 25 u, and four hydrogens on each face, which extra anions balance (two H₂O in an oxide). Restraints kept it within 21 Å, the anions apart, and each hydrogen on an anion near its face. That potential, with D3's dispersion, laid the sheet on the film and set the stack's height. Then r²SCAN+rVV10 relaxed its atoms for up to about eight steps at Γ, and r²SCAN at one other k-point lined up the sheet and the film's middle by the potentials at their atoms. The insulator's edges are medians over 6 cells of the glass alone, which PET-MAD quenched and r²SCAN relaxed. They are from PBE0 with 1/ε∞ of exact exchange, in one snapshot of PET-MAD's zero-point and 300 K vibrations. The sheet is cut from the 2H crystal, as r²SCAN+rVV10 relaxes that. Its edges are the free sheet's in HSE06, each moved as spin–orbit coupling moves r²SCAN's. The code is our DFT code, but for the crystal, the spin–orbit shifts and the glass's ε∞, which are VASP's.", "check_against_measurements": {"summary": "This method failed its check, against 20 barriers for holes by photoemission on MoS₂ and WS₂ of one or more layers. A change of insulator was 1.31 eV off (root mean square), where 0.5 was allowed and predicting no change gives 1.28. The values were 1.0 eV off, and the worst, one each of TiO₂ and ZnO, 2.5 eV. Three changes of channel on silica were 0.95 eV off, against 0.57. Six conduction edges by internal photoemission were from 0.4 eV too low to 1.4 eV too high. These figures are from before hydrogen was tethered to the anions in the melt. The channel's gap, which the barrier for electrons subtracts, is unchecked, as are the density, the permittivity and the bonds.", "properties": {}}, "caveats": ["The barriers rest on the dipoles of the film's faces, which the potential and the assumed amount of hydrogen set, and the standard errors leave that out. The potential feels no long-range field, and nothing keeps a film unpolarised. So a stack's barriers are for the film's middle, between faces whose own can differ by 2 eV. An insulator that is grown on a sheet may meet it quite differently, and its screening of the sheet's gap isn't included.", "A stack has a gap if r²SCAN gives it over 0.3 eV at its one k-point. The others are averaged in, and the mean is unsound if they are the majority.", "By our own rule, a cell is partly crystallised if its cations' strongest Bragg peak is over half a perfect crystal's. Glassy ones have 0.15 to 0.4 of it, and some lie between.", "The hybrid's gaps of these glasses can miss those of real films by about 2 eV either way. Silica's is 9.9 eV against a measured 8.9 (Afanas'ev and Stesmans, 2000).", "The quick quench leaves defects in some films, such as molecules of water, or silicon with under four anions."], "this_stack": {"electron_barrier_ev": 0.782, "hole_barrier_ev": 2.77, "r2scan_gap_at_one_k_point_ev": 2.267}, "mean_of_all_stacks": {"electron_barrier_ev": 1.12, "hole_barrier_ev": 2.432, "percent_with_a_gap": 100.0}, "partly_crystallised": false, "strongest_bragg_peak_of_the_cations": 0.201, "closest_pair_across_without_hydrogen": {"atoms": "Se–O", "angstrom": 3.08}, "hydrogens_on_no_anion": 0, "oxygens_with_two_or_more_hydrogens": 0, "quench_ps": 15.6, "structure_from_learned_potential": {"lattice_angstrom": [[11.424, 0.0, 0.0], [-5.712, 9.894, 0.0], [0.0, 0.0, 26.12]], "sites_fractional": [["W", 0.1417, 0.7008, 0.0573], ["Se", 0.8075, 0.3671, 0.9935], ["Se", 0.8078, 0.3677, 0.1213], ["W", 0.3066, 0.0327, 0.0571], ["Se", 0.9748, 0.6999, 0.9934], ["Se", 0.9747, 0.7008, 0.1208], ["W", 0.1418, 0.2, 0.0569], ["Se", 0.8077, 0.8664, 0.9929], ["Se", 0.8074, 0.8663, 0.1207], ["W", 0.3081, 0.535, 0.057], ["Se", 0.9743, 0.2022, 0.9943], ["Se", 0.9745, 0.2003, 0.1193], ["W", 0.4742, 0.8661, 0.0572], ["Se", 0.1414, 0.5347, 0.9933], ["Se", 0.1421, 0.5348, 0.1211], ["W", 0.4747, 0.3685, 0.0568], ["Se", 0.141, 0.0328, 0.9932], ["Se", 0.1405, 0.0334, 0.1209], ["W", 0.6408, 0.6998, 0.0566], ["Se", 0.3075, 0.3685, 0.9936], ["Se", 0.3077, 0.3672, 0.1203], ["W", 0.807, 0.0322, 0.0568], ["Se", 0.4748, 0.7009, 0.9929], ["Se", 0.4749, 0.6995, 0.1204], ["W", 0.6417, 0.2013, 0.0575], ["Se", 0.3082, 0.8668, 0.9933], ["Se", 0.3084, 0.8674, 0.1211], ["W", 0.8079, 0.5339, 0.0571], ["Se", 0.4745, 0.1999, 0.9942], ["Se", 0.4727, 0.2016, 0.1197], ["W", 0.9743, 0.8667, 0.0569], ["Se", 0.6415, 0.5334, 0.993], ["Se", 0.641, 0.534, 0.1207], ["W", 0.9749, 0.3695, 0.0574], ["Se", 0.6408, 0.0349, 0.994], ["Se", 0.6415, 0.0328, 0.1205], ["Mg", 0.6323, 0.074, 0.355], ["O", 0.8715, 0.0442, 0.4355], ["Mg", 0.9855, 0.7292, 0.5268], ["O", 0.2643, 0.1926, 0.5113], ["Mg", 0.6037, 0.4561, 0.7481], ["O", 0.7136, 0.3294, 0.5909], ["Ga", 0.7432, 0.8387, 0.6383], ["O", 0.1684, 0.6782, 0.262], ["O", 0.3358, 0.7066, 0.8653], ["Mg", 0.8789, 0.3228, 0.5916], ["O", 0.9726, 0.1899, 0.2424], ["Ga", 0.9716, 0.1347, 0.5965], ["O", 0.9829, 0.0683, 0.8878], ["Ga", 0.0709, 0.5769, 0.322], ["Ga", 0.2186, 0.0976, 0.7438], ["O", 0.6776, 0.0101, 0.2883], ["Ga", 0.8192, 0.7094, 0.8323], ["O", 0.9045, 0.5166, 0.3463], ["O", 0.8304, 0.6096, 0.4845], ["O", 0.2171, 0.7655, 0.6417], ["O", 0.0613, 0.461, 0.6188], ["Mg", 0.0026, 0.9197, 0.3531], ["Mg", 0.7746, 0.4417, 0.5286], ["O", 0.5226, 0.5641, 0.7207], ["Mg", 0.5263, 0.9623, 0.4547], ["O", 0.6889, 0.4424, 0.4082], ["Mg", 0.5027, 0.4446, 0.4164], ["O", 0.9555, 0.5523, 0.695], ["O", 0.4947, 0.5072, 0.4888], ["Mg", 0.8022, 0.9817, 0.8595], ["O", 0.119, 0.9269, 0.2936], ["O", 0.3232, 0.6329, 0.422], ["O", 0.0621, 0.9224, 0.5167], ["O", 0.2705, 0.4602, 0.7932], ["Ga", 0.8876, 0.5872, 0.4154], ["O", 0.8916, 0.3593, 0.5154], ["O", 0.2112, 0.933, 0.7382], ["O", 0.3966, 0.9797, 0.2865], ["O", 0.9199, 0.957, 0.612], ["Mg", 0.8754, 0.0942, 0.7057], ["O", 0.2386, 0.3645, 0.6906], ["Mg", 0.4464, 0.3426, 0.5287], ["Mg", 0.6848, 0.6609, 0.4778], ["O", 0.6126, 0.9228, 0.8844], ["Mg", 0.6337, 0.043, 0.6552], ["O", 0.632, 0.8963, 0.6108], ["Ga", 0.3487, 0.5196, 0.7288], ["O", 0.5034, 0.0469, 0.8067], ["Mg", 0.7136, 0.4198, 0.3339], ["Ga", 0.0317, 0.1477, 0.4048], ["O", 0.5195, 0.1234, 0.6326], ["O", 0.607, 0.2275, 0.8841], ["Ga", 0.211, 0.0438, 0.5551], ["Mg", 0.1194, 0.3101, 0.2865], ["O", 0.5188, 0.35, 0.8103], ["O", 0.2981, 0.4439, 0.2499], ["O", 0.7126, 0.6692, 0.6276], ["O", 0.3621, 0.1947, 0.6993], ["O", 0.5867, 0.3003, 0.5055], ["Mg", 0.296, 0.2053, 0.3629], ["O", 0.1074, 0.3116, 0.4373], ["Mg", 0.9022, 0.5602, 0.766], ["O", 0.3171, 0.8979, 0.4514], ["O", 0.6458, 0.0519, 0.5192], ["Ga", 0.3575, 0.7312, 0.6632], ["O", 0.7958, 0.852, 0.3121], ["Mg", 0.0507, 0.4471, 0.6946], ["O", 0.4521, 0.9022, 0.6884], ["O", 0.5395, 0.8939, 0.3877], ["O", 0.9566, 0.1431, 0.5279], ["O", 0.771, 0.6278, 0.7675], ["O", 0.2047, 0.1844, 0.7987], ["O", 0.8599, 0.1707, 0.6353], ["Ga", 0.6221, 0.0813, 0.8588], ["Mg", 0.5363, 0.9456, 0.7562], ["Mg", 0.3704, 0.3861, 0.836], ["Mg", 0.913, 0.9659, 0.4971], ["O", 0.891, 0.7393, 0.385], ["Mg", 0.3496, 0.0079, 0.6699], ["O", 0.3707, 0.2421, 0.2917], ["O", 0.1585, 0.2522, 0.5996], ["O", 0.0642, 0.0863, 0.7071], ["O", 0.624, 0.2285, 0.3225], ["Mg", 0.3113, 0.8398, 0.5256], ["O", 0.9724, 0.7786, 0.6792], ["Mg", 0.2725, 0.0599, 0.4555], ["O", 0.1346, 0.6825, 0.537], ["Ga", 0.477, 0.1717, 0.2832], ["Mg", 0.3851, 0.5989, 0.495], ["O", 0.7651, 0.5591, 0.873], ["O", 0.3174, 0.2336, 0.8861], ["Ga", 0.8337, 0.6088, 0.6547], ["Ga", 0.0324, 0.9489, 0.661], ["Mg", 0.443, 0.4594, 0.303], ["Ga", 0.5985, 0.2671, 0.4365], ["O", 0.1394, 0.058, 0.4025], ["O", 0.1804, 0.7513, 0.3544], ["Ga", 0.8055, 0.2352, 0.7741], ["Ga", 0.7323, 0.6906, 0.3496], ["O", 0.6107, 0.6618, 0.405], ["Mg", 0.5276, 0.5428, 0.6445], ["O", 0.7852, 0.3795, 0.7919], ["O", 0.4646, 0.6555, 0.3169], ["O", 0.2466, 0.6076, 0.7166], ["O", 0.2557, 0.9811, 0.8523], ["O", 0.1054, 0.6827, 0.7852], ["O", 0.6408, 0.535, 0.3115], ["Mg", 0.225, 0.4534, 0.6021], ["O", 0.4896, 0.5754, 0.869], ["O", 0.4485, 0.3534, 0.6095], ["Mg", 0.0736, 0.5013, 0.4983], ["Mg", 0.8235, 0.1725, 0.4801], ["Mg", 0.6161, 0.8092, 0.2826], ["O", 0.3505, 0.3969, 0.3695], ["Mg", 0.1382, 0.0601, 0.8617], ["Mg", 0.2647, 0.6422, 0.7956], ["Mg", 0.2209, 0.4504, 0.3894], ["Mg", 0.1488, 0.2785, 0.5086], ["O", 0.7309, 0.8238, 0.5152], ["O", 0.491, 0.7609, 0.78], ["O", 0.9104, 0.6079, 0.5899], ["O", 0.7064, 0.1017, 0.7265], ["Ga", 0.2769, 0.246, 0.6494], ["O", 0.203, 0.0394, 0.6264], ["Ga", 0.5833, 0.3063, 0.6374], ["O", 0.7965, 0.1412, 0.8326], ["Mg", 0.4255, 0.1508, 0.8418], ["O", 0.4523, 0.7907, 0.5113], ["Mg", 0.3193, 0.6309, 0.2657], ["O", 0.7203, 0.7996, 0.8296], ["O", 0.5496, 0.1351, 0.2198], ["Mg", 0.1349, 0.2834, 0.7601], ["Ga", 0.0791, 0.628, 0.6042], ["O", 0.4778, 0.7982, 0.2326], ["O", 0.6641, 0.1531, 0.4256], ["Ga", 0.5227, 0.7527, 0.8506], ["O", 0.9938, 0.8521, 0.831], ["Mg", 0.5595, 0.1478, 0.5538], ["Ga", 0.6228, 0.8854, 0.541], ["O", 0.393, 0.6101, 0.63], ["Mg", 0.8667, 0.0484, 0.2919], ["Ga", 0.4888, 0.7185, 0.3836], ["O", 0.3587, 0.0236, 0.5411], ["O", 0.1479, 0.4711, 0.3242], ["O", 0.9726, 0.2872, 0.7413], ["Ga", 0.1474, 0.8504, 0.8094], ["O", 0.6708, 0.4505, 0.6797], ["Ga", 0.531, 0.9711, 0.2456], ["O", 0.7599, 0.8916, 0.7051], ["O", 0.2181, 0.4696, 0.5269], ["O", 0.0541, 0.6002, 0.4383], ["O", 0.033, 0.1455, 0.3334], ["Ga", 0.6791, 0.388, 0.8468], ["Mg", 0.6613, 0.7434, 0.7545], ["Ga", 0.2268, 0.735, 0.4194], ["Ga", 0.2231, 0.8425, 0.2929], ["O", 0.4247, 0.2177, 0.4164], ["Mg", 0.113, 0.7424, 0.7081], ["H", 0.3072, 0.4155, 0.216], ["H", 0.6387, 0.2026, 0.2084], ["H", 0.1608, 0.0099, 0.2741], ["H", 0.9575, 0.1992, 0.2068], ["H", 0.5741, 0.5817, 0.8792], ["H", 0.3493, 0.2531, 0.9208], ["H", 0.3362, 0.7835, 0.8805], ["H", 0.0045, 0.1545, 0.9018]]}, "structure_after_r2scan": {"lattice_angstrom": [[11.424, 0.0, 0.0], [-5.712, 9.894, 0.0], [0.0, 0.0, 26.12]], "sites_fractional": [["W", 0.1315, 0.7162, 0.0548], ["Se", 0.7969, 0.3827, 0.9905], ["Se", 0.7985, 0.3835, 0.1192], ["W", 0.2977, 0.0484, 0.0552], ["Se", 0.9643, 0.7151, 0.9904], ["Se", 0.9646, 0.7161, 0.1186], ["W", 0.1316, 0.2151, 0.054], ["Se", 0.7975, 0.881, 0.9899], ["Se", 0.7971, 0.8818, 0.1182], ["W", 0.2973, 0.5498, 0.0541], ["Se", 0.9644, 0.2175, 0.9907], ["Se", 0.964, 0.2158, 0.1165], ["W", 0.4643, 0.8816, 0.0545], ["Se", 0.1308, 0.5504, 0.9901], ["Se", 0.1316, 0.5497, 0.1187], ["W", 0.4645, 0.3834, 0.0544], ["Se", 0.132, 0.0476, 0.9908], ["Se", 0.1304, 0.0487, 0.1187], ["W", 0.6305, 0.7151, 0.054], ["Se", 0.2975, 0.3837, 0.9904], ["Se", 0.2971, 0.3826, 0.1179], ["W", 0.7971, 0.0476, 0.0536], ["Se", 0.4643, 0.7161, 0.99], ["Se", 0.4641, 0.7143, 0.118], ["W", 0.6322, 0.2167, 0.0554], ["Se", 0.2981, 0.8827, 0.9906], ["Se", 0.2985, 0.8821, 0.1191], ["W", 0.7976, 0.5491, 0.0547], ["Se", 0.4657, 0.2151, 0.9918], ["Se", 0.464, 0.2175, 0.1184], ["W", 0.9642, 0.8819, 0.0544], ["Se", 0.6314, 0.5486, 0.9902], ["Se", 0.6307, 0.5495, 0.1185], ["W", 0.9644, 0.3846, 0.0545], ["Se", 0.6305, 0.0505, 0.9909], ["Se", 0.6324, 0.0474, 0.118], ["Mg", 0.6335, 0.0717, 0.355], ["O", 0.8733, 0.0395, 0.4362], ["Mg", 0.9882, 0.7261, 0.5275], ["O", 0.2683, 0.1892, 0.5118], ["Mg", 0.6074, 0.4528, 0.7496], ["O", 0.7166, 0.3269, 0.5915], ["Ga", 0.7456, 0.8344, 0.6384], ["O", 0.171, 0.6759, 0.2622], ["O", 0.3371, 0.7025, 0.866], ["Mg", 0.8809, 0.3183, 0.5921], ["O", 0.9775, 0.1838, 0.2407], ["Ga", 0.9755, 0.1313, 0.5975], ["O", 0.985, 0.0692, 0.8886], ["Ga", 0.0737, 0.5748, 0.3222], ["Ga", 0.2193, 0.092, 0.7438], ["O", 0.6807, 0.0094, 0.2883], ["Ga", 0.8212, 0.7057, 0.8338], ["O", 0.9069, 0.5133, 0.3464], ["O", 0.8339, 0.6066, 0.4847], ["O", 0.2185, 0.7604, 0.6425], ["O", 0.064, 0.457, 0.6195], ["Mg", 0.0044, 0.9141, 0.3536], ["Mg", 0.7773, 0.4384, 0.5291], ["O", 0.5263, 0.5609, 0.722], ["Mg", 0.5293, 0.9592, 0.4548], ["O", 0.6917, 0.4387, 0.4083], ["Mg", 0.5054, 0.4419, 0.4164], ["O", 0.9575, 0.5481, 0.6966], ["O", 0.4977, 0.5039, 0.4889], ["Mg", 0.8031, 0.9774, 0.8611], ["O", 0.1208, 0.9229, 0.2938], ["O", 0.3247, 0.6292, 0.4222], ["O", 0.0665, 0.9196, 0.5166], ["O", 0.2735, 0.4563, 0.7944], ["Ga", 0.8898, 0.5827, 0.4157], ["O", 0.8947, 0.3563, 0.5158], ["O", 0.2118, 0.9275, 0.7398], ["O", 0.3998, 0.9778, 0.288], ["O", 0.9219, 0.9524, 0.6117], ["Mg", 0.8783, 0.0906, 0.7067], ["O", 0.2439, 0.3598, 0.6922], ["Mg", 0.45, 0.3404, 0.5296], ["Mg", 0.6878, 0.6578, 0.4781], ["O", 0.6129, 0.9185, 0.8861], ["Mg", 0.6364, 0.0381, 0.6564], ["O", 0.6336, 0.8916, 0.6113], ["Ga", 0.3522, 0.5167, 0.7299], ["O", 0.5051, 0.0433, 0.8079], ["Mg", 0.7162, 0.417, 0.3336], ["Ga", 0.0325, 0.1444, 0.4049], ["O", 0.5237, 0.12, 0.6337], ["O", 0.6074, 0.2231, 0.8858], ["Ga", 0.2153, 0.0403, 0.5556], ["Mg", 0.121, 0.3083, 0.2855], ["O", 0.5213, 0.3475, 0.8119], ["O", 0.301, 0.4434, 0.2498], ["O", 0.7148, 0.6643, 0.6283], ["O", 0.3641, 0.1883, 0.6997], ["O", 0.5889, 0.2964, 0.5059], ["Mg", 0.2986, 0.2047, 0.3632], ["O", 0.1102, 0.3075, 0.438], ["Mg", 0.9051, 0.5553, 0.7677], ["O", 0.319, 0.8951, 0.4519], ["O", 0.6499, 0.049, 0.5194], ["Ga", 0.3586, 0.7267, 0.6644], ["O", 0.7984, 0.8497, 0.3123], ["Mg", 0.0519, 0.4431, 0.6955], ["O", 0.4539, 0.8979, 0.6893], ["O", 0.5408, 0.8906, 0.3874], ["O", 0.9601, 0.1405, 0.5287], ["O", 0.7749, 0.624, 0.769], ["O", 0.2062, 0.1784, 0.7989], ["O", 0.8628, 0.1667, 0.6362], ["Ga", 0.6233, 0.0776, 0.8602], ["Mg", 0.5379, 0.9419, 0.7573], ["Mg", 0.3737, 0.3847, 0.8376], ["Mg", 0.916, 0.9629, 0.4982], ["O", 0.8926, 0.7347, 0.385], ["Mg", 0.3523, 0.0036, 0.67], ["O", 0.3707, 0.2399, 0.2917], ["O", 0.1623, 0.2495, 0.6003], ["O", 0.0661, 0.082, 0.7069], ["O", 0.6246, 0.2257, 0.3219], ["Mg", 0.3144, 0.836, 0.5262], ["O", 0.9747, 0.7748, 0.6797], ["Mg", 0.2727, 0.0565, 0.4551], ["O", 0.1373, 0.6787, 0.5371], ["Ga", 0.4764, 0.1691, 0.2831], ["Mg", 0.3882, 0.5957, 0.4952], ["O", 0.7649, 0.5553, 0.8749], ["O", 0.3158, 0.2308, 0.8867], ["Ga", 0.8362, 0.6043, 0.6558], ["Ga", 0.0337, 0.9443, 0.661], ["Mg", 0.4451, 0.4586, 0.3032], ["Ga", 0.6001, 0.2636, 0.4368], ["O", 0.1408, 0.0554, 0.4017], ["O", 0.1829, 0.7488, 0.3548], ["Ga", 0.8072, 0.2308, 0.7753], ["Ga", 0.7342, 0.688, 0.3498], ["O", 0.6128, 0.659, 0.4051], ["Mg", 0.53, 0.5389, 0.6458], ["O", 0.7875, 0.3752, 0.794], ["O", 0.4669, 0.6543, 0.3168], ["O", 0.2486, 0.6029, 0.7176], ["O", 0.2574, 0.9775, 0.8541], ["O", 0.1073, 0.6789, 0.7865], ["O", 0.6423, 0.5317, 0.3122], ["Mg", 0.2281, 0.4501, 0.6026], ["O", 0.4909, 0.5725, 0.871], ["O", 0.4517, 0.3496, 0.6105], ["Mg", 0.0763, 0.4976, 0.4986], ["Mg", 0.827, 0.1698, 0.4807], ["Mg", 0.618, 0.809, 0.2831], ["O", 0.353, 0.3959, 0.3698], ["Mg", 0.1386, 0.0568, 0.8624], ["Mg", 0.2646, 0.6367, 0.7969], ["Mg", 0.2211, 0.4462, 0.3897], ["Mg", 0.152, 0.2748, 0.5094], ["O", 0.7337, 0.8205, 0.5157], ["O", 0.4938, 0.7574, 0.7808], ["O", 0.9133, 0.6044, 0.5907], ["O", 0.7087, 0.0974, 0.7276], ["Ga", 0.2804, 0.2424, 0.6502], ["O", 0.2044, 0.0347, 0.6267], ["Ga", 0.5866, 0.3027, 0.6385], ["O", 0.7973, 0.1362, 0.8337], ["Mg", 0.4267, 0.1475, 0.8428], ["O", 0.4559, 0.7879, 0.5109], ["Mg", 0.3226, 0.6303, 0.2652], ["O", 0.722, 0.7954, 0.8311], ["O", 0.5461, 0.1321, 0.2189], ["Mg", 0.1383, 0.2798, 0.7608], ["Ga", 0.0817, 0.6238, 0.6045], ["O", 0.4807, 0.7989, 0.2324], ["O", 0.6657, 0.1499, 0.4255], ["Ga", 0.5244, 0.7491, 0.8516], ["O", 0.9955, 0.8488, 0.8327], ["Mg", 0.5632, 0.1444, 0.5546], ["Ga", 0.6259, 0.8826, 0.5415], ["O", 0.3952, 0.6059, 0.6314], ["Mg", 0.8701, 0.0466, 0.2916], ["Ga", 0.4903, 0.715, 0.3839], ["O", 0.3627, 0.0189, 0.543], ["O", 0.1499, 0.4684, 0.3243], ["O", 0.9753, 0.2834, 0.7426], ["Ga", 0.1491, 0.8471, 0.8108], ["O", 0.674, 0.4457, 0.6813], ["Ga", 0.5337, 0.9716, 0.246], ["O", 0.7628, 0.8879, 0.7053], ["O", 0.2215, 0.4664, 0.5274], ["O", 0.0565, 0.5956, 0.4383], ["O", 0.0331, 0.1481, 0.3337], ["Ga", 0.6807, 0.3839, 0.8486], ["Mg", 0.6652, 0.741, 0.7555], ["Ga", 0.2291, 0.7319, 0.4199], ["Ga", 0.2261, 0.8401, 0.2932], ["O", 0.4265, 0.215, 0.4162], ["Mg", 0.1142, 0.7383, 0.7092], ["H", 0.3105, 0.4145, 0.2161], ["H", 0.6342, 0.2009, 0.2072], ["H", 0.1606, 0.0056, 0.2741], ["H", 0.9585, 0.1941, 0.2058], ["H", 0.576, 0.5785, 0.8804], ["H", 0.3477, 0.2486, 0.9214], ["H", 0.3368, 0.7803, 0.8801], ["H", 0.0075, 0.1597, 0.8978]]}, "definitions": "The barrier for holes is the channel's valence edge less the insulator's, and that for electrons is the insulator's conduction edge less the channel's. By our own rule, the glass's valence edge passes over one filled level for every 20 anions, which in oxides usually puts it 0.2 to 0.7 eV under the highest, and with nitrogen can put it further. Its conduction edge passes over up to as many empty levels that are spread over fewer than ten atoms.", "run_times": ["r²SCAN and HSE06 on the channel in our DFT code, 2 runs (3 to 12 atoms): 24 to 45 s each on 16 vCPUs (AMD EPYC, Intel Xeon).", "melt, quench and vibrations of the glass with PET-MAD, 6 runs (132 atoms): 2,598 to 3,046 s each on 4 vCPUs (AMD EPYC).", "r²SCAN relaxation of the glass in our DFT code, 6 runs (132 atoms): 172 to 951 s each on 16 vCPUs (AMD EPYC, Intel Xeon).", "levels of the glass in our DFT code, once with HSE06 and twice with dielectric-dependent PBE0, 6 runs (132 atoms): 370 to 1,791 s each on 16 vCPUs (AMD EPYC, Intel Xeon).", "melt and quench of the film with PET-MAD, 16 runs (166 atoms): 1,949 to 3,165 s each on 4 vCPUs (AMD EPYC).", "relaxation of the sheet on the film with PET-MAD and D3, 16 runs (202 atoms): 520 to 749 s each on 4 vCPUs (AMD EPYC).", "r²SCAN+rVV10 relaxation of the stack in our DFT code, 16 runs (202 atoms): 81 to 193 s each on 16 vCPUs (AMD EPYC, Intel Xeon)."]}